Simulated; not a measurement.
{"formula": "NaAsTeO5", "space_group": "P-1", "property": "refractive index and optical absorption", "method": {"name": "r²SCAN by independent particles, moved to HSE06's gap, without excitons, local fields, phonons or spin–orbit coupling", "program": "dft", "known_error": "In our tests on 54 crystals with direct gaps over 1.2 eV, it missed the refractive index measured below the gap by 3% on average, while Abbe numbers were about a quarter too high, and absorption near the edge was often only half the measured."}, "notes": ["If p, d or f levels of Te form a band edge, spin–orbit coupling mixes them, which can brighten a weak or forbidden transition, though not one that parity forbids, and can shrink the spread between polarisations.", "Coordinates of k are in the reciprocal axes of the conventional cell.", "The remaining notes are on the crystal's structure and ground state.", "The gap in r²SCAN is typically 20 to 30% too narrow, by our tests."], "structure": {"cell": {"a": 5.858, "b": 6.69, "c": 7.114, "alpha": 100.61, "beta": 108.24, "gamma": 111.82}, "sites": [["Na", "2i", 0.1716, 0.3708, 0.1419], ["As", "2i", 0.1764, 0.3618, 0.6823], ["Te", "2i", 0.3982, 0.957, 0.7562], ["O", "2i", 0.0305, 0.2049, 0.4191], ["O", "2i", 0.0479, 0.6562, 0.2206], ["O", "2i", 0.2617, 0.9158, 0.9666], ["O", "2i", 0.3909, 0.6295, 0.7033], ["O", "2i", 0.4053, 0.2788, 0.8139]], "relaxed_in": "r²SCAN", "starting_structure": "a guess, made by putting other elements into another crystal's structure, and relaxing or resizing it with learned potentials"}, "values": {"refractive_index_at_long_wavelengths": 1.87, "electronic_permittivity": 3.5, "refractive_index_at_589_nm": 1.92, "refractive_index_at_589_nm_by_polarisation": {"at 27° from c": 1.81, "at 46° from a": 1.96, "at 21° from b": 1.98}, "birefringence_at_long_wavelengths": 0.145, "birefringence_at_589_nm": 0.169, "abbe_number": 28, "onset_of_direct_absorption_at_1_per_μm_eV": 4.81, "onset_above_band_gap_eV": 0.17, "onset_of_direct_absorption_at_10_per_μm_eV": 5.01, "direct_absorption_at_589_nm_per_μm": 0, "efficiency_of_an_ideal_solar_cell_0.5_μm_thick_by_direct_absorption_percent": 0.0}, "ground_state": {"method": "r²SCAN", "program": "dft", "energy_above_hull_meV_per_atom": 0, "magnetic_order": "none"}, "notes_on_the_results": {"notes": ["Every transition is moved up by 0.82 eV, which makes the least direct gap 4.65 eV, as in HSE06. That is also its band gap, to within 0.02 eV.", "The transition across r²SCAN's least direct gap, at the zone-boundary point k = (0.5, −0.5, 0), is forbidden or nearly so: its Kane energy 2|p|²/m is under 0.01 eV. The first transition at that point whose mean Kane energy is 1 eV or more lies 0.50 eV higher.", "Some polarisation reaches 1 per μm at 4.74 eV, and at 5.08 eV all of them do, a spread of 0.34 eV. The first polarisation lies nearly perpendicular to the ac plane and the last at 32° from c, 85° apart.", "Up to 12 eV, the mean ε₂, smoothed by 0.1 eV, has peaks of 4.0 at 6.3 eV, 4.3 at 7.2 eV and 3.2 at 11.5 eV.", "The onsets share the error of HSE06's gap. In our tests on crystals other than halides to which it gave 4 to 6 eV, HSE06 missed 14 measured band gaps by 0.4 eV on average, nearly always too narrow, and 28 edges of absorption by as much, either way."]}, "run_times": {"this_property": ["HSE06 single point with band energies (16 atoms, 36 k-points, bands at 6 k-points): 23 s on 16 vCPUs (Intel Xeon).", "r²SCAN single point with independent-particle optics (16 atoms, 80 k-points, 120 bands, k·p interpolation between the k-points): 1.8 min on 4 vCPUs (Intel Xeon).", "r²SCAN single point with independent-particle optics (16 atoms, 80 k-points, 1 k-point for the optics, 29 empty bands): 48 s on 4 vCPUs (Intel Xeon).", "Together these used 17 vCPU-minutes."]}}